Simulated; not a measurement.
{"formula": "C14H14CdN2O5", "space_group": "P-1", "property": "Bader charges", "method": {"name": "r²SCAN+rVV10, with Bader's analysis of the density", "program": "our DFT code", "known_error": "In our tests on over 100 crystals, our DFT code's and VASP's mean charges of an element differed by 0.01 e in the median, and by about 0.3 e at most, in perchlorates, where our DFT code's match a calculation with all the electrons."}, "notes": ["Sites are numbered by element in the order of the structure's list, and are given only where an element's atoms differ by 0.05 e or more.", "A Bader charge is not an oxidation state: in a salt it's usually smaller, and in an alloy it also counts how the atoms share the space.", "Our own script averages the atoms' charges, and gives any maximum of the density on a bond between two like atoms of a non-metal or metalloid to those atoms.", "The remaining notes are on the crystal's structure and ground state.", "The gap in r²SCAN+rVV10 is typically 20 to 30% too narrow, by our tests."], "structure": {"cell": {"a": 7.168, "b": 8.075, "c": 12.643, "alpha": 111.23, "beta": 91.48, "gamma": 96.65}, "sites": [["N", "2i", 0.1544, 0.2989, 0.1402], ["N", "2i", 0.2824, 0.6648, 0.3842], ["H", "2i", 0.0506, 0.1819, 0.2515], ["H", "2i", 0.0969, 0.561, 0.4724], ["H", "2i", 0.1177, 0.2122, 0.5495], ["H", "2i", 0.167, 0.0092, 0.4483], ["H", "2i", 0.218, 0.5787, 0.9511], ["H", "2i", 0.212, 0.0561, 0.5962], ["H", "2i", 0.2663, 0.3936, 0.0212], ["H", "2i", 0.255, 0.0934, 0.801], ["H", "2i", 0.3154, 0.5614, 0.8357], ["H", "2i", 0.2939, 0.8412, 0.9577], ["H", "2i", 0.3608, 0.2026, 0.3558], ["H", "2i", 0.4324, -0.0261, 0.8272], ["H", "2i", 0.4714, 0.2124, 0.8722], ["H", "2i", 0.4878, 0.7732, 0.3075], ["Cd", "2i", 0.0497, 0.5712, 0.2337], ["C", "2i", 0.1209, 0.1598, 0.1735], ["C", "2i", 0.1352, 0.8419, 0.1533], ["C", "2i", 0.1717, 0.9924, 0.1111], ["C", "2i", 0.2167, 0.1134, 0.5302], ["C", "2i", 0.2391, 0.2768, 0.044], ["C", "2i", 0.2372, 0.6287, 0.4761], ["C", "2i", 0.2547, 0.9701, 0.0093], ["C", "2i", 0.2885, 0.1135, 0.9731], ["C", "2i", 0.3005, 0.6214, 0.6694], ["C", "2i", 0.3613, 0.6738, 0.5715], ["C", "2i", 0.368, 0.0964, 0.862], ["C", "2i", 0.4094, 0.2018, 0.5249], ["C", "2i", 0.4556, 0.747, 0.3839], ["C", "2i", 0.4602, 0.2394, 0.4294], ["O", "2i", 0.066, 0.8719, 0.2481], ["O", "2i", 0.1329, 0.5427, 0.6575], ["O", "2i", 0.1757, 0.6883, 0.0932], ["O", "2i", 0.2337, 0.4949, 0.8741], ["O", "2i", 0.4163, 0.6564, 0.7527]], "relaxed_in": "r²SCAN+rVV10", "starting_structure": "a measured one from the Crystallography Open Database"}, "values": {"mean_charges_e": {"N": -1.34, "H": 0.15, "Cd": 1.34, "C": 0.39, "O": -1.26}, "charges_of_unlike_sites_e": {"H1": 0.1, "H2": 0.13, "H3": 0.04, "H4": 0.07, "H5": 0.63, "H6": 0.03, "H7": 0.11, "H8": 0.06, "H9": 0.64, "H10": 0.09, "H11": 0.09, "H12": 0.06, "H13": 0.04, "H14": 0.07, "C1": 0.55, "C2": 1.7, "C3": -0.01, "C4": -0.02, "C5": 0.54, "C6": 0.53, "C7": -0.03, "C8": 0.01, "C9": 1.75, "C10": -0.02, "C11": -0.04, "C12": 0.01, "C13": 0.54, "C14": -0.04}, "mean_basin_volumes_Å3": {"N": 14.0, "H": 5.5, "Cd": 15.9, "C": 9.2, "O": 16.7}}, "ground_state": {"method": "r²SCAN+rVV10", "program": "our DFT code", "energy_above_hull_meV_per_atom": 149, "magnetic_order": "none"}, "notes_on_the_results": {"notes": ["The remaining notes are on the crystal's structure and ground state.", "Its volume ends 7% smaller than in the measured structure from which it began. The calculation leaves out thermal and zero-point expansion."]}, "run_times": {"this_property": ["Our DFT code, r²SCAN+rVV10 single point with Bader charges (72 atoms, 72 k-points): 62 s on 16 vCPUs (AMD EPYC)."]}}